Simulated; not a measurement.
{"formula": "RbCrTe2", "space_group": "R3m", "property": "relaxed structure and formation energy", "method": {"name": "r²SCAN+rVV10", "program": "dft"}, "notes": ["A learned potential took the relaxation's first steps, and DFT finished it. No distortion of lower symmetry was looked for, except any that an order of spins or orbitals brings, so the crystal may be unstable against one.", "The values with spin–orbit coupling rest on a further run, with no atom moved and the spins started along c. All the others leave it out.", "The hull is built from a list of measured and predicted phases of these elements, in the same method. Most of those were relaxed by a learned potential and then loosely by DFT, which in a few left the potential's cell as it was.", "In our tests the cohesive energies of 22 transition metals missed by 0.4 eV per atom on average, and a compound carries its elements' errors in proportion.", "A label such as Te1 counts that element's sites, in the structure's order.", "The formation energy is relative to bcc Rb, antiferromagnetic bcc Cr and trigonal Te.", "Our list of phases has no other structure of this formula, so none was compared.", "Without a U, the gap in r²SCAN+rVV10 of a compound with moments on an open d shell can be several times too narrow.", "With spin–orbit coupling a gap in r²SCAN+rVV10 is usually too narrow, so it needn't be nearer the real one than the gap without.", "r²SCAN+rVV10 can choose the wrong magnetic order, or give one to a crystal that really has none."], "caution": "Some of these results are doubtful; see the notes after them.", "structure": {"cell": {"a": 4.138, "c": 24.71}, "sites": [["Rb", "3a", 0, 0, 0], ["Cr", "3a", 0, 0, 0.1677], ["Te", "3a", 0, 0, 0.559], ["Te", "3a", 0, 0, 0.776]], "relaxed_in": "r²SCAN+rVV10", "before_relaxation": {"source": "a calculated one from the Alexandria database", "space_group": "R3m", "cell": {"a": 4.184, "c": 24.882}, "sites": [["Rb", "3a", 0, 0, 0], ["Cr", "3a", 0, 0, 0.1677], ["Te", "3a", 0, 0, 0.5576], ["Te", "3a", 0, 0, 0.7774]]}}, "values": {"formation_energy_eV_per_atom": -0.794, "energy_above_hull_meV_per_atom": 0, "cohesive_energy_eV_per_atom": 3.19, "band_gap_eV": 0.56, "gap_is_direct": false, "least_direct_gap_eV": 1.11, "density_g_per_cm3": 5.34, "volume_Å3_per_atom": 30.54, "magnetic_order": "ferromagnetic", "kind_of_order_is_decided_in_this_method": false, "net_moment_μB_per_formula_unit": 3.0, "formation_energy_with_spin_orbit_eV_per_atom": -0.787, "band_gap_with_spin_orbit_eV": 0.28, "dimensions_of_bonding": 3, "is_polar": true, "nearest_neighbours_Å": {"Cr–Te": 2.79, "Rb–Te": 3.58}, "neighbours": {"Rb": "6 Te (3 at 3.58 and 3 at 3.61 Å) [distorted RbTe₆ trigonal prism]", "Cr": "6 Te at 2.79 Å [CrTe₆ octahedron, angles 84 to 96°]", "Te1": "3 Cr at 2.79 Å and 3 Rb at 3.58 Å", "Te2": "3 Cr at 2.79 Å and 3 Rb at 3.61 Å"}, "lowest_mixture_of_other_formulas": [{"formula": "RbCr3Te5", "space_group": "C2/m", "share_of_atoms": 0.75, "formation_energy_eV_per_atom": -0.628, "structure_is_by_analogy": true}, {"formula": "Rb2Te", "space_group": "Pnma", "share_of_atoms": 0.25, "formation_energy_eV_per_atom": -1.198, "structure_is_from": "the Materials Project"}], "energy_above_that_mixture_meV_per_atom": -23}, "notes_on_the_results": {"notes": ["Through its 6 Te, Cr shares edges with 6 Cr. That count leaves out Rb.", "The relaxed crystal is itself among the listed phases, one built by analogy with a form of RbCrSe₂.", "The magnetic order is undecided, since the lowest states are too close to rank with confidence.", "The gap depends on the order: in r²SCAN+rVV10 and on the same k-points, another state, with opposed spins and no net moment, has a gap that is 0.15 eV wider.", "The band gap is indirect, from the zone-boundary point k = (0, 0, 1.5) to a point near k = (0, 0.24, 1.03). Both edges of the gap belong to the majority spin. The least direct gap within one spin lies at a point near k = (0, 0.2, 0.8). Here k is in the reciprocal axes of the conventional cell."], "on_the_method": {"known_error": "On compounds with a large volume per atom in our tests, it missed measured formation enthalpies by 0.06 eV per atom and volumes by 1.7% on average. Its competing phases and elements may have used any of our builds. Put on one zero, their energies agreed within 0.13 meV per atom in nine of ten, but about one magnetic run in fifty ended in another state."}}, "run_times": {"relaxation_and_ground_state": ["The learned potential PET-OMat, first guess at the structure, which DFT may not use (4 atoms): 14 s on 4 vCPUs (AMD EPYC).", "r²SCAN+rVV10 single point, 7 runs (spin-polarised): from 12 s (4 atoms, 100 k-points) to 27 s (4 atoms, 392 k-points) on 4 vCPUs (Intel Xeon), summing to 2.3 min.", "r²SCAN+rVV10 single point, 5 runs (spin-polarised, light settings): from 8 s (8 atoms, 100 k-points) to 23 s (16 atoms, 64 k-points) on 16 vCPUs (Intel Xeon), summing to 69 s.", "r²SCAN+rVV10 relaxation (4 atoms, 196 k-points, spin-polarised, 4 steps): 28 s on 4 vCPUs (Intel Xeon).", "r²SCAN+rVV10 single point with band energies (4 atoms, 392 k-points, bands at 151 k-points, spin-polarised): 7 s on 16 vCPUs (AMD EPYC).", "r²SCAN+rVV10 single point with band energies, 4 runs (4 atoms, spin-polarised): from 16 s (100 k-points, bands at 14 k-points) to 36 s (392 k-points, bands at 12 k-points) on 4 vCPUs (Intel Xeon), summing to 1.8 min.", "r²SCAN+rVV10+SOC single point with band energies (4 atoms, 100 k-points, bands at 14 k-points): 23 s on 4 vCPUs (Intel Xeon).", "r²SCAN+rVV10+SOC single point with band energies (4 atoms, 100 k-points, with a search for the band edges over many further k-points): 5 s on 16 vCPUs (AMD EPYC).", "Together these used 42 vCPU-minutes."]}}